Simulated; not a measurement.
{"formula": "La4Sb3", "space_group": "I-43d", "property": "Raman spectrum", "method": {"name": "harmonic modes at Γ, from force constants by displacements in r²SCAN+rVV10", "program": "The DFT code, with our own scripts for the modes and their symmetries", "known_error": "In our tests on 8 metals, half of 23 measured Raman lines were met within 2.1%, but three were 13 to 15% off."}, "notes": ["Only a few kinds of bond are examined in naming a mode's motion, so it may also stretch others.", "The lines' areas aren't calculated.", "The k-points can move a metal's low modes far: in our tests a denser mesh raised one by half in one metal, and made a large imaginary one real in another.", "The values leave out spin–orbit coupling."], "caution": "Some of these results are doubtful; see the notes after them.", "structure": {"cell": {"a": 9.675}, "sites": [["La", "16c", 0.0708, 0.0708, 0.0708], ["Sb", "12a", 0.375, 0, 0.25]], "relaxed_in": "r²SCAN+rVV10", "starting_structure": "a measured one from the Crystallography Open Database"}, "values": {"lines_allowed_by_symmetry": 9, "strongest_line_cm-1": null, "strongest_line_percent_of_area": null, "strongest_line_efficiency_1e-9_per_cm_per_sr": null, "total_efficiency_1e-9_per_cm_per_sr": null, "lines": [{"frequency_cm-1": 62, "symmetry": "T2", "kinetic_energy_and_motion": "La 78%, Sb 22%"}, {"frequency_cm-1": 72, "symmetry": "E", "kinetic_energy_and_motion": "Sb 74%, La 26%"}, {"frequency_cm-1": 95, "symmetry": "T2", "kinetic_energy_and_motion": "La 73%, Sb 27%"}, {"frequency_cm-1": 96, "symmetry": "T2", "kinetic_energy_and_motion": "Sb 74%, La 26%"}, {"frequency_cm-1": 97, "symmetry": "E", "kinetic_energy_and_motion": "La 83%, Sb 17%"}, {"frequency_cm-1": 98, "symmetry": "A1", "kinetic_energy_and_motion": "La 100%"}, {"frequency_cm-1": 115, "symmetry": "E", "kinetic_energy_and_motion": "La 90%"}, {"frequency_cm-1": 138, "symmetry": "T2", "kinetic_energy_and_motion": "Sb 70%, La 30%; stretches La–Sb"}, {"frequency_cm-1": 142, "symmetry": "T2", "kinetic_energy_and_motion": "Sb 68%, La 32%; stretches La–Sb"}], "optical_modes_by_where_symmetry_allows_them": {"Raman": "A1 + 3E", "Raman and infrared": "5T2", "neither Raman nor infrared": "2A2 + 5T1"}}, "ground_state": {"method": "r²SCAN+rVV10", "program": "dft", "energy_above_hull_meV_per_atom": 0, "magnetic_order": "none"}, "notes_on_the_results": {"notes": ["In r²SCAN+rVV10 the crystal has no gap, so any laser would be in resonance.", "A separate calculation of its harmonic spectrum, by frozen waves, found no imaginary mode at its own wavevectors."]}, "run_times": {"this_property": ["r²SCAN+rVV10 finite-difference Γ-point phonons with their ground state (14 atoms, 6×6×6 k-mesh): 6.6 min on 16 vCPUs (Intel Xeon)."]}}